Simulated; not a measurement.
{"formula": "Tl4ThTe4", "space_group": "C2/m", "property": "Bader charges", "method": {"name": "r²SCAN+rVV10, with Bader's analysis of the density", "program": "our DFT code", "known_error": "In our tests on over 100 crystals, our DFT code's and VASP's mean charges of an element differed by 0.01 e in the median, and by about 0.3 e at most, in perchlorates, where our DFT code's match a calculation with all the electrons."}, "notes": ["Sites are numbered by element in the order of the structure's list, and are given only where an element's atoms differ by 0.05 e or more.", "A Bader charge is not an oxidation state: in a salt it's usually smaller, and in an alloy it also counts how the atoms share the space.", "Our own script averages the atoms' charges, and gives any maximum of the density on a bond between two like atoms of a non-metal or metalloid to those atoms.", "The values leave out spin–orbit coupling.", "The remaining notes are on the crystal's structure and ground state.", "The gap in r²SCAN+rVV10 is typically 20 to 30% too narrow, by our tests.", "With spin–orbit coupling a gap in r²SCAN+rVV10 is usually too narrow, so it needn't be nearer the real one than the gap without."], "values": {"mean_charges_e": {"Tl": 0.41, "Th": 2.03, "Te": -0.92}, "charges_of_unlike_sites_e": {"Tl1": 0.44, "Tl2": 0.39, "Te1": -0.87, "Te2": -0.98}, "mean_basin_volumes_Å3": {"Tl": 34.0, "Th": 24.3, "Te": 41.6}}, "structure": {"cell": {"a": 14.793, "b": 4.615, "c": 10.99, "beta": 119.44}, "sites": [["Tl", "4i", 0.1892, 0, 0.7507], ["Tl", "4i", 0.4244, 0, 0.5953], ["Th", "2a", 0, 0, 0], ["Te", "4i", 0.1755, 0, 0.3093], ["Te", "4i", 0.3852, 0, 0.0658]], "relaxed_in": "r²SCAN+rVV10", "starting_structure": "a calculated one from the Alexandria database"}, "ground_state": {"method": "r²SCAN+rVV10", "program": "our DFT code", "energy_above_hull_meV_per_atom": 11, "magnetic_order": "none"}, "run_times": {"this_property": ["Our DFT code, r²SCAN+rVV10 single point with Bader charges (9 atoms, 120 k-points): 59 s on 4 vCPUs (Intel Xeon)."]}}